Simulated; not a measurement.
{"formula": "Y4PdAg3", "space_group": "P4/mmm", "property": "optical response and colour of a metal", "method": {"name": "r²SCAN", "program": "dft", "known_error": "In our tests on 21 metals, its reflectance near 633 nm missed the measured one by 4 percentage points in the median, but by 19 to 28 in copper, TiN and AuAl₂, and in an earlier test by 38 in VN."}, "notes": ["The spectrum is that of independent particles, without local fields or spin–orbit coupling. The free electrons' damping isn't calculated, but taken as 0.1 eV. The transitions between bands are smeared by 0.1 eV, and their lifetimes, which would smooth peaks and dips, are left out.", "A reflectance is a flat surface's at normal incidence, and the colour is that of its mirror reflection in daylight. They and ε are means over polarisations. The film is free-standing and has that mean ε, and the sunlight is AM1.5G. The sphere is far smaller than the wavelength, and a value for a range is a mean over photon energy.", "r²SCAN puts the filled d bands of Ag too high, so any transitions from them begin too low, in a true metal by some tenths of an eV.", "The lowest plasmon is taken as the first energy at which ε₁ rises through zero with an ε₂ under 2, or under 5 if that zero is sharp. The strongest peak of energy loss can lie far higher. Over 8 eV ε₁ often grazes zero, so the plasmon can be many eV wide, and another zero could have counted. Its energy hasn't been tested against measurement."], "values": {"unscreened_plasma_energy_of_free_electrons_eV": 5.07, "least_unscreened_plasma_energy_over_polarisations_eV": 4.93, "polarisation_of_plasmon_and_onset": "none, as they are those of the mean ε", "lowest_plasmon_eV": 11.39, "interband_onset_eV": null, "reflectance_percent": {"450 nm": 33, "550 nm": 39, "633 nm": 52, "650 nm": 56}, "permittivity_at_633_nm": {"ε1": -3.9, "ε2": 5.8}, "interband_ε2": {"0.5 eV": 62, "0.75 eV": 37, "1 eV": 19, "1.25 eV": 10, "1.5 eV": 6.2, "2 eV": 5.5, "3 eV": 5.1, "5 eV": 6.9}, "plasmonic_quality_−ε1/ε2_at_633_nm": 0.67, "colour_CIELAB": {"L*": 70, "a*": 6, "b*": 10, "C*": 12}, "sunlight_absorbed_by_an_opaque_piece_percent": 38, "daylight_through_a_10_nm_film_percent": 54, "width_of_hyperbolic_range_eV": 0.0, "absorption_of_a_small_sphere_in_water_um2_per_um3": {"400 to 700 nm": 35, "700 to 1350 nm": 7.1}, "mean_interband_ε2_from_800_to_2500_nm": 24}, "structure": {"cell": {"a": 3.583, "c": 14.454}, "sites": [["Y", "2g", 0, 0, 0.1175], ["Y", "2g", 0, 0, 0.3729], ["Pd", "1c", 0.5, 0.5, 0], ["Ag", "1d", 0.5, 0.5, 0.5], ["Ag", "2h", 0.5, 0.5, 0.2467]], "relaxed_in": "r²SCAN", "starting_structure": "a calculated one from the Alexandria database"}, "ground_state": {"method": "r²SCAN", "program": "dft", "energy_above_hull_meV_per_atom": 11, "magnetic_order": "none"}, "notes_on_the_results": {"notes": ["The free electrons' plasma energy is 5.07 eV (5.1 across c and 4.9 along c). The mean ε₁ first rises through zero at 2.76 eV, but with an ε₂ of 5.6 that is too damped to count as a plasmon. The lowest zero that is sharp, or has little loss, is the plasmon at 11.39 eV.", "Up to 8 eV, the mean ε₂ of the transitions between bands has local peaks of 8.2 at 4.4 eV and 7.9 at 6.0 eV. It is already over 1 at 0.3 eV, the lowest energy that is looked at, so no onset is given. A clear window, in which it stays under 1 just above the plasmon, is looked for only where the plasmon lies under 5 eV.", "At 633 nm, depending on the polarisation, it reflects 54% across c and 49% along c, a contrast of 5 points.", "Between 0.5 and 5 eV, a small sphere of it in water absorbs with its most prominent peak at 2.76 eV, where its cross-section for each volume is 38 μm² per μm³ and ε is −0.19 + 5.7i for the polarisation that absorbs most. By 5 eV that cross-section has risen further, to 58. The sphere's plasmon needs ε₁ near −3.5 and a small ε₂."]}, "run_times": {"this_property": ["r²SCAN single point with independent-particle optics (8 atoms, 324 k-points, 162-point k-mesh for the optics, 140 bands, k·p interpolation between the k-points): 71 s on 4 vCPUs (AMD EPYC)."]}}